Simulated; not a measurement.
{"property": "capture of carriers at a defect's level", "host": "wurtzite AlN", "formula": "AlN", "space_group": "P6_3mc", "defect": "Zr on a site of Al", "symbol": "Zr_Al", "level": "(+1/0)", "series": ["Capture at the levels of Zr_Al in wurtzite AlN", "Capture at the (+1/0) level of Zr_Al in wurtzite AlN, alone and with a neighbouring defect", "Capture at the (+1/0) level of defects on a site of Al in wurtzite AlN", "Capture at the (+1/0) level of Zr on a cation's site, in several hosts"], "method": "Every value is calculated by DFT, and not measured, in our plane-wave PAW DFT code. Each is under its method's name: the screened hybrid HSE06; DD-r²SCAN, which is r²SCAN with a share of 1/ε∞ = 0.236 of unscreened exact exchange; the middle-range hybrid HISS; or plain r²SCAN, whose gap is too narrow. The cell has 160 sites, on r²SCAN's lattice, with one mean-value k-point and smooth cutoffs centred on 480 eV (HSE06 and HISS) and 510 eV (DD-r²SCAN and r²SCAN). Each charge's start came from a search of many sites, shapes and spins in r²SCAN and HSE06, on an earlier build. HSE06 relaxed those starts. To find two states that a downhill path joins, one charge's structure is then given the other charge and relaxed. Each method relaxed both states at those spins, and followed each along the line through the minima, with closed shells kept unpolarised. Lower electronic states were searched for at both minima's structures, and not at the other points. The points take a looser SCF tolerance than the default, which moved a test's energy by under 0.2 meV. Where the carrier leaves its orbital on the defect, the difference of the two curves is extended as a straight line. Levels have Kumagai and Oba's correction (Phys. Rev. B 89, 195205), and count from that method's own band edges. The ions beyond the cell are added, as a second vibration that a point charge displaces, to the relaxation energies, Huang–Rhys factors, light, barriers and cross-sections. Cross-sections follow Alkauskas, Yan and Van de Walle (Phys. Rev. B 90, 075202), on each method's anharmonic curves. All take HSE06's electron–phonon coupling with the bands within 26 meV of the edge, uncorrected for the cell's charge, and a point charge's Sommerfeld factor at HSE06's harmonic mean mass. That analysis is by our own code. There is no spin–orbit coupling, dispersion term, vibrational entropy or narrowing of the gap by vibrations.", "lab_check": {"result": "This kind missed most of the marks that were set before it was compared with measurements. Only its levels passed. The figures are HSE06's, mostly for Si, Ge and GaN, and no gate oxide or silicon nitride was checked.", "levels": "Passed in HSE06 and DD-r²SCAN, and missed in the other two. 55 of 57 were found, and missed by 0.13 eV on average (10% of the gap), and by up to 0.67. DD-r²SCAN's missed by 0.13, HISS's by 0.18 and r²SCAN's by 0.28. Differences within a host missed by 0.14 eV, which is 90% of their mean size, though those over 0.2 eV had the right sign in 93% of pairs. The only three in oxides (Ga₂O₃ and ZnO) were all about 0.4 eV too shallow (34 to 71% of their depth). HSE06's gaps of GaN and AlN are 8% too narrow, and the other hybrids' 5 to 16% too wide. Oxides' gaps may be further off.", "relaxation_energies": "Missed. 20 were too large by 0.17 eV on average (53% of the measured mean), as an offset and not a factor, and the other hybrids' were larger still. In GaN about 0.07 eV of that comes from how the measured ones are defined. Changes within a host were good to 28%, and those over 0.1 eV had the right sign in 96% of pairs. Ten phonon energies were 37% too low, largely as they leave out the ions beyond the cell.", "light": "Missed. All 16 energies were too low, by 0.45 eV on average (17%; DD-r²SCAN's missed by 12% and HISS's by 11%) and by up to 1.3 in ZnO, though changes over 0.2 eV within a host all had the right sign. Ten widths in GaN were within 11% on average, but their order was unreliable.", "cross_sections": "Missed badly. 30 of 44 got a value. The 16 that release under three times their relaxation energy were off by a median factor of 10, and by up to 10⁵. The other 14 were off by a median factor of about 6,000, and by up to 10¹⁰ or more, nearly all too low, as were all 7 at attractive centres.", "barriers": "Missed. The cross-sections' own had a value for only 11, which missed by 0.02 eV on average, or as much as their size. Of the 16 classical barriers on the curves, 8 were under 0.1 eV, and the rest were 0.12 to 2.3 eV. So a high barrier or a small cross-section here doesn't show that the real capture is slow."}, "known_error": "A random sample, of 69 levels of 25 defects, was repeated in HSE06 in a cell about twice as large, at one k-point. In gaps over 2 eV the levels moved by 0.3% of the gap on average, the relaxation energies by 1.5% of their mean and the barriers by 5% of theirs. In narrower gaps those were 1.3%, 7% and 27%, the last mostly in a few cases. Cross-sections typically moved under twofold, but at worst by over 10⁵ (in Ge). By the later, fuller set of those repeats, about one in nine distances between the minima, and one in seven Huang–Rhys factors, moved by 10% or more. Searching 26 crossings in all coordinates changed their barriers by about 20% of their mean, and lowered 5 by over 0.1 eV. In a small cell, VASP's HSE06 repeated 172 sums of the two relaxation energies to 0.3% of their mean in the wider gaps, and to 0.5% in the narrower. In one more it ended in another electronic state, and was 55% higher. A barrier that rests on an extended curve is rough. Searching 61 defects again, with three times the random moves, found a lower state at 7 of their 183 stable charges (4%).", "definitions": "Q is the mass-weighted distance along the straight line from the higher charge's minimum (x = 0) to the lower's (x = 1). A charge's relaxation energy is its energy at the other's structure above its own minimum. Its phonon energy is from the cell's curvature along Q about that minimum, and its Huang–Rhys factor counts the phonons in its relaxation. A barrier on the curves is the least classical energy at which the two states meet, with the carrier at its band's edge. Tunnelling or a crossing off the line can make a real activation energy far lower, and a repulsive centre's field adds to it. Marcus's is (released − λ)²/4λ, for the mean relaxation energy λ, where the two are within twofold. A capture is inverted if it releases more than the final charge's relaxation energy. Light's energies are vertical ones, between the level and that band's edge. They're given where they lie in the gap and both charges keep the carrier on the defect, and don't show that it glows. A width is at half height, for a Gaussian. It takes one vibration along the line for all those in the cell, and so is narrower than they would give wherever soft and stiff ones both take part. A cross-section is for direct capture by many phonons alone, into one final structure, and is the coefficient over √(3kT/m), with the density-of-states mass. It leaves out capture through excited or hydrogen-like states, other vibrations, Auger capture and light, so a real one can be far larger. The carrier is taken to be in its band, though many oxides trap holes by themselves. A host's atom between the sites, with an empty site beside it, has sometimes just swung aside by about 1 Å, with its bonds whole. A small v is a vacancy.", "notes_with_values_in_HSE06_unless_they_name_another_method": ["Some of these results are doubtful; see the notes after them."], "band_gap_eV": {"HSE06": 5.59, "DD-r²SCAN": 6.65, "HISS": 6.62, "r²SCAN": 4.91}, "level_above_valence_band_eV": {"HSE06": 4.58, "DD-r²SCAN": 5.1, "HISS": 5.06, "r²SCAN": 4.07}, "distance_between_the_minima_u½Å": {"HSE06": 1.79, "DD-r²SCAN": 1.73, "HISS": 1.72, "r²SCAN": 1.75}, "longest_move_of_an_atom_Å": {"HSE06": 0.16, "DD-r²SCAN": 0.15, "HISS": 0.15, "r²SCAN": 0.16}, "part_of_each_relaxation_energy_from_ions_beyond_the_cell_eV": 0.2, "states": [{"charge": 1, "net_spin_μB": 0, "structure_in_HSE06": "One Zr lies on a 4-fold site of Al, with 5 N at 2.03 to 2.91 Å.", "relaxation_energy_eV": {"HSE06": 0.81, "DD-r²SCAN": 0.85, "HISS": 0.88, "r²SCAN": 0.78}, "phonon_energy_meV": {"HSE06": 41, "DD-r²SCAN": 44, "HISS": 46, "r²SCAN": 41}, "Huang_Rhys_factor": {"HSE06": 16.0, "DD-r²SCAN": 16.0, "HISS": 17.0, "r²SCAN": 16.0}}, {"charge": 0, "net_spin_μB": 1, "structure_in_HSE06": "One Zr lies on a 4-fold site of Al, with 5 N at 2.06 to 2.74 Å.", "relaxation_energy_eV": {"HSE06": 0.76, "DD-r²SCAN": 0.82, "HISS": 0.85, "r²SCAN": 0.73}, "phonon_energy_meV": {"HSE06": 39, "DD-r²SCAN": 42, "HISS": 43, "r²SCAN": 39}, "Huang_Rhys_factor": {"HSE06": 16.0, "DD-r²SCAN": 17.0, "HISS": 17.0, "r²SCAN": 16.0}}], "electron_capture": {"reaction": "Zr_Al(+1) + e⁻ → Zr_Al(0)", "centre": "attractive", "energy_released_eV": {"HSE06": 1.01, "DD-r²SCAN": 1.55, "HISS": 1.56, "r²SCAN": 0.84}, "barrier_rests_on_an_extended_curve_in": "HSE06, DD-r²SCAN, HISS and r²SCAN", "barrier_on_the_curves_eV": {"HSE06": 0.02, "r²SCAN": 0.0}, "Marcus's_barrier_eV": {"HSE06": 0.02, "DD-r²SCAN": 0.15, "HISS": 0.14, "r²SCAN": 0.0}, "emitted_light_eV": {"HSE06": 0.25, "DD-r²SCAN": 0.73, "HISS": 0.72, "r²SCAN": 0.11}, "its_width_at_0_K_eV": {"HISS": 0.51}, "absorbed_light_that_frees_the_carrier_eV": {"HSE06": 1.82, "DD-r²SCAN": 2.4, "HISS": 2.44, "r²SCAN": 1.62}, "doubts_on_the_cross_section": "An attractive centre often captures much faster through its hydrogen-like states.", "direct_multiphonon_cross_section_at_300_K_cm²": {"HSE06": 5.8e-16, "DD-r²SCAN": 2.7e-17, "HISS": 2.7e-17, "r²SCAN": 8.3e-16}, "its_range_among_the_hybrids_in_decades": 1.3, "in_HSE06": {"coupling_eV_per_u½Å": 0.0044, "coupling_taken_at": "Zr_Al(0)", "Sommerfeld_factor_at_300_K": 11.0, "coefficient_at_300_K_cm³_per_s": 1.2e-08, "cross_section_cm²": {"150 K": 1.1e-15, "450 K": 4e-16}, "its_activation_energy_near_300_K_eV": -0.02}}, "hole_capture": {"reaction": "Zr_Al(0) + h⁺ → Zr_Al(+1)", "centre": "neutral", "energy_released_eV": {"HSE06": 4.58, "DD-r²SCAN": 5.1, "HISS": 5.06, "r²SCAN": 4.07}, "barrier_on_the_curves_eV": {"HSE06": "over 2.5", "DD-r²SCAN": "over 2.5", "HISS": "over 2.5", "r²SCAN": "over 2.5"}, "Marcus's_barrier_eV": {"HSE06": "over 2.5", "DD-r²SCAN": "over 2.5", "HISS": "over 2.5", "r²SCAN": "over 2.5"}, "emitted_light_eV": {"HSE06": 3.78, "DD-r²SCAN": 4.24, "HISS": 4.18, "r²SCAN": 3.29}, "its_width_at_0_K_eV": {"HSE06": 0.5, "DD-r²SCAN": 0.52, "HISS": 0.53, "r²SCAN": 0.5}, "absorbed_light_that_frees_the_carrier_eV": {"HSE06": 5.35, "DD-r²SCAN": 5.92, "HISS": 5.9, "r²SCAN": 4.8}, "doubts_on_the_cross_section": "In HSE06 the capture releases over three times its relaxation energy, where one vibration gives far too little, and other routes usually take over.", "direct_multiphonon_cross_section_at_300_K_cm²": {"HSE06": "under 1e-24", "DD-r²SCAN": "under 1e-24", "HISS": "under 1e-24", "r²SCAN": "under 1e-24"}, "in_HSE06": {"coupling_eV_per_u½Å": 0.0056, "coupling_taken_at": "Zr_Al(0)", "Sommerfeld_factor_at_300_K": 1.0}}, "agreement_between_methods": {"the_level_lies": {"in the gap's upper half": "HSE06, DD-r²SCAN, HISS and r²SCAN"}, "the_lower_barrier_on_the_curves_is": {"the electron's": "HSE06, DD-r²SCAN, HISS and r²SCAN"}, "the_electron's_capture_is": {"inverted": "HSE06, DD-r²SCAN, HISS and r²SCAN"}, "the_hole's_capture_is": {"inverted": "HSE06, DD-r²SCAN, HISS and r²SCAN"}, "range_of_λ_among_the_hybrids_as_percent_of_its_mean": 9}, "atoms_in_HSE06": {"orbital_that_takes_the_carrier": "By Löwdin's projections at x = 0.5 and one k-point, which can make like atoms differ, it has 70% on Zr1 (mostly d), and 2% on the half of the atoms that is furthest from the defect.", "bonds_and_near_distances_that_change_most_Å_from_+1_to_0": ["N5–Zr1 2.908 → 2.743", "N4–Zr1 2.060 → 2.217", "N1–Zr1 2.029 → 2.134", "N4–Al2 1.913 → 1.869", "N4–Al3 1.912 → 1.868", "Al1–N1 1.894 → 1.850"], "columns": "atom | place at x = 0, in Å from the defect's middle | move to x = 1, in Å | moments at x = 0 and 1, in μB | Bader charges likewise", "nearest_atoms": ["Zr1 | 0.00 0.00 0.00 | -0.07 0.04 -0.14 | 0.00 0.59 | 2.35 1.98", "N1 | 1.69 -0.98 -0.56 | 0.05 -0.03 0.00 | 0.00 0.04 | -2.26 -2.35", "N2 | -1.69 -0.98 -0.56 | -0.07 -0.07 -0.01 | 0.00 0.02 | -2.26 -2.32", "N3 | 0.00 1.95 -0.56 | 0.03 0.10 -0.01 | 0.00 0.02 | -2.26 -2.32", "N4 | 0.00 0.00 2.06 | -0.01 0.01 0.02 | 0.00 0.04 | -2.27 -2.37", "N5 | 0.00 0.00 -2.91 | 0.00 0.00 0.03 | 0.00 0.01 | -2.47 -2.48", "Al1 | 1.59 -2.76 0.09 | 0.00 0.02 0.01 | 0.00 0.01 | 2.48 2.48", "Al2 | 0.00 1.83 2.61 | -0.01 -0.03 -0.02 | 0.00 0.01 | 2.48 2.48", "Al3 | -1.58 -0.92 2.62 | 0.02 0.02 -0.02 | 0.00 0.01 | 2.48 2.48"]}, "curves_in_HSE06": {"columns": "x | Q in u½Å | the cell's energy in eV above its own minimum, of Zr_Al(+1) | of Zr_Al(0). Brackets mark a point that the curve leaves out, as one charge's electrons are changing their state there or before it, and a dash one that wasn't obtained.", "points": ["-1.85 | -3.31 | 2.619 | –", "-1.39 | -2.48 | 1.417 | –", "-0.93 | -1.67 | 0.615 | –", "-0.47 | -0.84 | 0.150 | (1.121)", "0.00 | 0.00 | 0.000 | (0.564)", "0.25 | 0.45 | 0.040 | 0.320", "0.50 | 0.89 | 0.158 | 0.143", "0.75 | 1.34 | 0.348 | 0.036", "1.00 | 1.79 | 0.609 | 0.000", "1.50 | 2.67 | 1.317 | 0.140", "2.03 | 3.62 | 2.342 | 0.598", "2.57 | 4.60 | 3.661 | 1.397", "3.15 | 5.64 | 5.330 | 2.597"]}, "host_crystal": {"primitive_cell_Å": ["3.1071 0.0000 0.0000", "-1.5536 2.6908 0.0000", "0.0000 0.0000 4.9789"], "supercell_matrix": [[-4, 0, 0], [1, -2, 2], [2, 5, 0]], "nearest_image_Å": 12.4, "means_over_directions_in_r²SCAN": {"optical_permittivity": 4.24, "static_permittivity": 8.23, "mean_longitudinal_optical_phonon_meV": 113}, "masses_of_one_band_and_valley_in_HSE06": {"electron": {"density_of_states": 0.3, "harmonic_mean": 0.3}, "hole": {"density_of_states": 1.6, "harmonic_mean": 0.64}}}, "notes_on_the_results": {"notes_with_values_in_HSE06_unless_they_name_another_method": ["In HSE06 and DD-r²SCAN the carrier changes its orbital on the defect between the minima. The curves keep to one orbital, so barriers beyond that change are less sure."]}, "run_times": ["HSE06 relaxation and search for lower electronic states in our DFT code, 3 runs (160 atoms): 17 to 22 s each on one H100.", "HSE06 in our DFT code: both charges' relaxations, the points of both curves, and the searches for lower electronic states (160 atoms): 261 s on one H100.", "HSE06 relaxation of the perfect supercell, and band edges in the primitive cell, in our DFT code (160 atoms): 16 s on one H200.", "HSE06 electron–phonon couplings with the band edges in our DFT code (160 atoms): 95 s on one H100.", "DD-r²SCAN in our DFT code: both charges' relaxations, the points of both curves, and the searches for lower electronic states (160 atoms): 213 s on one H100.", "DD-r²SCAN relaxation of the perfect supercell, and band edges in the primitive cell, in our DFT code (160 atoms): 17 s on one H200.", "HISS in our DFT code: both charges' relaxations, the points of both curves, and the searches for lower electronic states (160 atoms): 207 s on one H100.", "HISS relaxation of the perfect supercell, and band edges in the primitive cell, in our DFT code (160 atoms): 34 s on one H200.", "r²SCAN in our DFT code: both charges' relaxations, the points of both curves, and the searches for lower electronic states (160 atoms): 465 s on 32 vCPUs (AMD EPYC 9755).", "r²SCAN relaxation of the perfect supercell, and band edges in the primitive cell, in our DFT code (160 atoms): 12 s on one H200."]}